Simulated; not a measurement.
{"film": "amorphous InGaZnO₄", "defect": "an oxygen vacancy", "method": "Plane-wave PAW DFT in VASP 6.6.1, with the potentials In_d, Ga_d_GW, Zn, O and H, at 450 eV, in a periodic amorphous cell of about 72 metal atoms, made self-consistent at the one k-point (¼, ¼, ¼). Each run begins with a rough one in PBEsol, which in a charged cell gives a BRMIX warning, as it starts from neutral atoms. Every run is a single point at a structure that r²SCAN relaxed in our DFT code, in a cell that a learned potential had quenched. A defect's structure is a minimum from a search about one site. It needn't be the lowest there, nor its charge the stable one. The cell has one defect for about 100 O, and a uniform background cancels any charge. Its O are matched to the perfect film's by the least movement, which also names any vacant site, and a distance from the defect is from the nearest of that site and its H. r²SCAN and LAK are meta-GGAs, and HSE06 is a screened hybrid. A shift is a core electron's binding energy, as XPS sees it, less its element's mean in the perfect cell. An initial-state shift has no hole, and is that of the depth of r²SCAN's 1s level, for the metals too. A shift with the hole comes from the cost in total energy of taking an electron from one atom's O 1s, In 3d, Ga 2p or Zn 2p shell and out of the cell, while the valence electrons relax, without spin, and the atoms and the other core electrons are held. That cost less the 1s level's depth is set against its mean over eight O, or two atoms of that metal, drawn at random from the perfect cell, and the difference is added to the initial-state shift. A defect's cell is aligned with the perfect one on the levels of the half of the atoms that lie furthest from the defect. The atoms described are any hydroxyl's O, the nearest metal to any H on metal and, where electrons are trapped, the nearby metal or pair of metals whose spheres gain most s electrons in r²SCAN. Beside an H, those must also match the metals that hold the electrons in our DFT code. If that leaves no O or no metal, the most changed one is added, which is that within 4 Å whose 1s level the defect moves most, up or down. In, Ga and Zn count as bonded to O within 2.65, 2.35 and 2.5 Å, and to H within 2.45, 2.2 and 2.25, and H to O within 1.3.", "film's_making": "The film is modelled by 8 cubic, periodic and stoichiometric cells of 168 atoms, with no surface and no hydrogen of their own. A learned potential cooled each from a melt, at 10 K/ps from 1,900 to 700 K, at no pressure. r²SCAN relaxed the cells to zero pressure, though a cube keeps a shear stress of about 1 GPa, and aged them: it put a vacancy (neutral, and +2) or a proton at each O, or a hydride beside each metal atom, relaxed, undid that and relaxed again, and kept any form that was over 0.04 eV lower with no O–O or metal–metal bond. A wider search can still find lower ones. A sputtered or ALD film isn't made so, and its structure may differ.", "known_errors": "An initial-state shift can have the wrong sign beside a defect: in our first 450 or so defects, r²SCAN's hole added 0.4 to 1.0 eV at a hydroxyl, and took 0.3 to 1.0 eV from a metal with trapped electrons, 0.2 ± 0.1 from a hydride's metal and 0.1 ± 0.2 from an O beside a vacancy. Beside a charged defect that was alone, with no free carriers, the shifts would be roughly 0.2 eV higher for each positive charge and lower for each negative one, which can be 100% of them, and that isn't added. The few drawn atoms leave the zero of the shifts with a hole unsure by about 0.04 eV, or 8% of a shift of 0.5 eV. In five defects' cells, a cutoff of 600 eV or four k-points moved r²SCAN's shifts by at most 0.01 eV, or 2% of their mean size. Between gases, such shifts were within about 5% of those of PySCF with all electrons, though each metal had only two or three gases. No larger cell was tried, and no second code has repeated a film.", "lab_check": "Against hydroxyls' measured O 1s shifts in eight crystalline hydroxides and oxyhydroxides, r²SCAN's were 14% (0.16 eV) off on average, mostly too small, which passes our bar of 25%. LAK's and HSE06's were 12% off. In amorphous InGaZnO₄, ZnGa₂O₄ and ZnAl₂O₄, seven separations of O 1s from a metal's line, less the same in that metal's own oxide, were 92% (0.23 eV) off in r²SCAN, which misses that bar, though the sources themselves scatter by 0.1 to 0.3 eV. The shifts of metal–metal bonds in GaSe and InSe had the right sign and were 33% too small, but are too few for a test. No shift at a vacancy or a hydride was checked.", "series": "XPS shifts: oxygen vacancies in amorphous InGaZnO₄", "cell": {"name": "cell 5, site 89", "atoms_with_no_defect": "In24 Ga24 Zn24 O96", "side_Å": 12.84, "film's_density_g/cm³": 5.84}, "charge": "0", "metals_about_the_vacant_site_in_the_perfect_film": "InZn3", "atoms_within_4_Å_of_the_defect_or_described_below,_by_their_numbers_in_this_cell,_xyz_in_Å": "the vacant site: 0.00 0.00 0.00; Zn 56: 0.88 0.00 -1.36; In 19: -1.19 -1.23 0.04; Zn 54: -0.65 1.68 0.26; O 98: 1.09 2.19 0.97; O 163: 2.64 -0.36 -0.33; O 93: -2.76 0.45 -0.03; Zn 61: 2.35 0.65 1.42; O 88: 0.27 -1.64 -2.54; O 82: -0.06 -3.12 -0.12; O 114: -2.18 -1.40 1.96; Zn 57: -0.49 -1.19 3.04; O 137: -1.47 2.70 -1.24; O 85: 2.07 1.57 -2.07; O 81: 1.53 -0.27 2.94; O 87: -2.03 2.50 1.52; O 121: -2.74 -1.90 -1.31; Ga 37: 0.99 -3.09 -1.63; In 4: 2.55 2.95 -0.42; Ga 25: -3.60 -0.06 -1.67", "about_this_form": ["In r²SCAN this form's highest filled level lies 0.3 to 0.7 eV under the conduction edge. ", "The film doesn't go back once this defect is undone, so its changes include a lasting rearrangement."], "atoms": [{"line": "O 1s of atom 137", "is": "the most changed O within 4 Å", "neighbours_(and_how_many_O_each_metal_has)": "Zn at 1.99 Å (4 O), In at 2.01 Å (5 O), In at 2.18 Å (6 O)", "from_the_defect_Å": 3.32, "in_the_perfect_film": "Zn at 2.02 Å (4 O), In at 2.05 Å (5 O), In at 2.25 Å (5 O), In at 2.34 Å (6 O)", "moved_from_there_Å": 0.23, "initial-state_shift_in_r²SCAN_eV": -0.2, "of_which_the_change_from_the_perfect_film_eV": -0.49, "shift_with_the_hole_eV": {"r²SCAN": -0.55, "LAK": -0.56, "HSE06": -0.56}}, {"line": "In 3d of atom 19", "is": "a metal with a share of the trapped electrons", "neighbours": "O at 2.16, 2.16, 2.21 and 2.29 Å; nearest metal Zn at 2.79 Å", "from_the_defect_Å": 1.71, "in_the_perfect_film": "O at 2.08, 2.10, 2.11, 2.13 and 2.28 Å; nearest metal Ga at 3.13 Å", "moved_from_there_Å": 0.36, "s_electrons_gained_in_r²SCAN": 0.1, "initial-state_shift_in_r²SCAN_eV": 0.1, "of_which_the_change_from_the_perfect_film_eV": 0.17, "shift_with_the_hole_eV": {"r²SCAN": -0.52, "LAK": -0.54, "HSE06": -0.58}}, {"line": "Zn 2p of atom 56", "is": "a metal with a share of the trapped electrons", "neighbours": "O at 2.07, 2.09 and 2.11 Å; nearest metal Zn at 2.79 Å", "from_the_defect_Å": 1.62, "in_the_perfect_film": "O at 1.99, 2.07, 2.12, 2.17 and 2.21 Å; nearest metal Zn at 2.75 Å", "moved_from_there_Å": 0.4, "s_electrons_gained_in_r²SCAN": 0.07, "initial-state_shift_in_r²SCAN_eV": 1.08, "of_which_the_change_from_the_perfect_film_eV": 0.81, "shift_with_the_hole_eV": {"r²SCAN": 0.3, "LAK": 0.28, "HSE06": 0.29}}], "other_atoms_within_4_Å": {"columns": "the atom (and its neighbours), its distance from the defect in Å, its initial-state shift in r²SCAN, and the change in that from the perfect film, in eV", "rows": ["Zn 54 (4 O) 1.82 0.52 0.48", "O 98 (InZn3) 2.63 -0.05 -0.08", "O 163 (InZn3) 2.68 -0.04 0.21", "O 93 (In3GaZn, was In3Ga) 2.79 -0.34 -0.13", "Zn 61 (4 O) 2.83 0.11 -0.01", "O 88 (InGaZn2) 3.03 0.19 0.02", "O 82 (InGaZn) 3.12 -0.20 -0.21", "O 114 (In2Zn2) 3.25 0.02 -0.13", "Zn 57 (4 O) 3.30 -0.02 -0.04", "O 85 (InGaZn2) 3.32 0.26 0.23", "O 81 (InZn3) 3.33 0.15 0.04", "O 87 (InGaZn) 3.56 -0.12 -0.19", "O 121 (In3Ga) 3.58 -0.23 -0.22", "Ga 37 (4 O) 3.63 -0.34 -0.11", "In 4 (6 O) 3.92 -0.23 0.00", "Ga 25 (5 O) 3.96 -0.28 -0.13"]}, "initial-state_shifts_in_r²SCAN_of_the_cell's_95_O": {"mean_change_from_the_perfect_film_of_the_11_within_4_Å_eV": -0.09, "greatest_eV": {"here": 0.84, "at_the_same_sites_in_the_perfect_film": 0.68}, "number_over_+0.8_eV": {"here": 1, "at_the_same_sites_in_the_perfect_film": 0}}, "mean_seconds_for_one_hole_on_16_vCPUs,_with_the_last_two_starting_from_r²SCAN's_orbitals": {"the start in PBEsol": 193, "r²SCAN": 347, "LAK": 426, "HSE06": 2176}, "run_times": ["r²SCAN ground state, with core levels and field gradients, in VASP, 2 runs (167 to 168 atoms): 502 to 615 s each on 16 vCPUs (AMD EPYC, Intel Xeon).", "single points with a core hole in r²SCAN, then LAK, then HSE06, in VASP, 3 runs (167 atoms): 2,844 to 3,320 s each on 16 vCPUs (AMD EPYC, Intel Xeon).", "LAK ground state, with core levels and field gradients, in VASP (167 atoms): 1,826 s on 16 vCPUs (AMD EPYC).", "HSE06 ground state, with core levels and field gradients, in VASP (167 atoms): 4,695 s on 16 vCPUs (AMD EPYC)."]}